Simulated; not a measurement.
{"formula": "C11H12O3", "space_group": "C2", "property": "orbital make-up of the electronic states", "method": {"name": "r²SCAN+rVV10, with Löwdin's projections of the states", "program": "our DFT code", "known_error": "In our tests on 61 crystals, our DFT code and VASP agreed within 0.05 eV on a centre and 1 point on a share nine times in ten, but another choice of orbitals often changes a share by 10 to 60% of itself, and typically moves a centre by 0.1 eV, or by 0.3 for an early metal's d and 0.7 for a metal's p."}, "notes": ["Our DFT code projects the states on free atoms' orbitals, made orthogonal by Löwdin's method, and our own script averages over energy, so counts and shares are approximate.", "A shell's centre is the mean energy of the middle 80% of its filled states, over all its element's atoms, and its marks are the means around their 10% and 90% points. Its count includes its share of the bonds, so a formally empty shell has one too.", "What a shell has below the lowest energy that is counted, as in the 2s bands of N, O and F, is left out, so its count can be short.", "Energies are from the valence-band top, and states are counted down to −12 eV. A shell may have gaps between its marks, so its centre is a mean and needn't be a level. Weight in a distant band can pull a mark far out, and the centre too.", "The shares of the highest filled and the lowest empty state are means over any states that are degenerate with them. Those within 0.3 eV can differ, since a flatter band nearby can outweigh that state.", "The rest of the states lies in shells that aren't named, such as most elements' outer s, or in no orbital, as between the atoms.", "The remaining notes are on the crystal's structure and ground state.", "In a crystal of molecules, the gap in r²SCAN+rVV10 was typically 35 to 45% narrower than by G₀W₀ in our tests."], "values": {"filled_shells": {"C 2p": {"electrons_per_atom": 2.7, "centre_eV": -5.21, "lower_mark_eV": -9.1, "upper_mark_eV": -1.7}, "H 1s": {"electrons_per_atom": 0.7, "centre_eV": -5.37, "lower_mark_eV": -9.6, "upper_mark_eV": -2.2}, "O 2p": {"electrons_per_atom": 4.4, "centre_eV": -4.0, "lower_mark_eV": -7.5, "upper_mark_eV": -0.6}}, "shares_within_0.3_eV_of_the_valence_band_top_percent": {"O 2p": 67, "C 2p": 19, "H 1s": 11, "the rest": 3}, "shares_within_0.3_eV_of_the_conduction_band_bottom_percent": {"C 2p": 71, "O 2p": 22, "H 1s": 4, "the rest": 4}, "shares_of_the_highest_filled_state_percent": {"O 2p": 69, "C 2p": 17, "H 1s": 10, "the rest": 4}, "shares_of_the_lowest_empty_state_percent": {"C 2p": 70, "O 2p": 22, "H 1s": 4, "the rest": 4}}, "structure": {"cell": {"a": 31.974, "b": 3.731, "c": 7.378, "beta": 98.33}, "sites": [["C", "4c", 0.0378, -0.0006, 0.3429], ["C", "4c", 0.0575, 0.5, 0.8642], ["C", "4c", 0.0868, 0.2506, 0.1642], ["C", "4c", 0.0944, 0.4154, -0.0017], ["C", "4c", 0.1201, 0.1832, 0.3038], ["C", "4c", 0.1362, 0.4964, 0.9739], ["C", "4c", 0.1448, 0.6828, 0.8026], ["C", "4c", 0.1615, 0.2584, 0.2807], ["C", "4c", 0.1698, 0.4109, 0.1135], ["C", "4c", 0.1957, 0.1586, 0.4323], ["C", "4c", 0.2133, 0.4599, 0.0769], ["H", "4c", 0.0044, 0.9309, 0.3196], ["H", "4c", 0.0269, 0.4791, 0.9164], ["H", "4c", 0.0443, 0.1882, 0.4565], ["H", "4c", 0.0566, 0.7582, 0.3739], ["H", "4c", 0.1141, 0.0574, 0.4296], ["H", "4c", 0.1197, 0.8734, 0.7571], ["H", "4c", 0.1447, 0.4916, 0.6899], ["H", "4c", 0.175, 0.8222, 0.822], ["H", "4c", 0.1827, 0.0099, 0.5381], ["H", "4c", 0.2121, 0.3944, 0.4947], ["H", "4c", 0.217, 0.4892, 0.9318], ["H", "4c", 0.2199, -0.0039, 0.3818], ["O", "4c", 0.0467, 0.1589, 0.1754], ["O", "4c", 0.058, 0.5904, 0.7049], ["O", "4c", 0.2449, 0.4605, 0.1925]], "relaxed_in": "r²SCAN+rVV10", "starting_structure": "a measured one from the Crystallography Open Database"}, "ground_state": {"method": "r²SCAN+rVV10", "program": "our DFT code", "energy_above_hull_meV_per_atom": 213, "magnetic_order": "none"}, "notes_on_the_results": {"notes": ["The remaining notes are on the crystal's structure and ground state.", "Its volume ends 9% smaller than in the measured structure from which it began. The calculation leaves out thermal and zero-point expansion."]}, "run_times": {"this_property": ["Our DFT code, r²SCAN+rVV10 single point with density of states (52 atoms, 196 k-points, 1,800-point k-mesh for the density of states): 14 min on 16 vCPUs (Intel Xeon)."]}}